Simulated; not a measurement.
{"formula": "KNa2MnBr6", "space_group": "P1", "property": "magnetic ground state among collinear orders", "method": {"name": "r²SCAN+U+rVV10 (U = 1.7 eV on Mn)", "program": "dft", "known_error": "On oxides and halides with a U in our tests, it told rightly whether a magnet has a net moment or is an antiferromagnet in 158 of 184, missed measured ordered moments by 0.3 μB on average, and gave an order to 10 of 11 that really have none. Its competing phases and elements may have used any of our builds. Put on one zero, their energies agreed within 0.13 meV per atom in nine of ten, but about one magnetic run in fifty ended in another state."}, "notes": ["The moments are spins alone, and a site's is that within a sphere whose radius is about 0.4 of its atom's shortest bond.", "A label such as Br1 counts that element's sites, in the structure's order.", "In our tests on five chlorides and bromides, the gap in r²SCAN with a U was up to 1.5 eV too narrow."], "caution": "Some of these results are doubtful; see the notes after them.", "structure": {"cell": {"a": 7.148, "b": 7.139, "c": 7.626, "alpha": 65.97, "beta": 62.82, "gamma": 63.63}, "sites": [["K", "1a", 0, 0, 0], ["Na", "1a", 0.2809, 0.2874, 0.132], ["Na", "1a", 0.8202, 0.8195, 0.5735], ["Mn", "1a", 0.4816, 0.487, 0.5521], ["Br", "1a", 0.1049, 0.4436, 0.7813], ["Br", "1a", 0.2512, 0.8574, 0.3208], ["Br", "1a", 0.4393, 0.6708, 0.7919], ["Br", "1a", 0.5561, 0.2574, 0.3369], ["Br", "1a", 0.6576, 0.1127, 0.8037], ["Br", "1a", 0.8408, 0.5703, 0.3287]], "relaxed_in": "r²SCAN+U+rVV10 (U = 1.7 eV on Mn)", "starting_structure": "a calculated one from the Alexandria database"}, "values": {"magnetic_order": "ferromagnetic", "kind_of_order_is_decided_in_this_method": false, "net_moment_μB_per_formula_unit": 4.0, "magnetisation_T": 0.16, "site_moments_μB": {"Mn": 4.04, "Br1": -0.07, "Br3": -0.09, "Br4": -0.06, "Br6": -0.06}, "list_of_orders": [{"order": "parallel spins", "energy_meV_per_magnetic_atom": 0}, {"order": "spins opposed in half of the Mn–Mn pairs at 7.14 Å and none at 7.63 Å", "energy_meV_per_magnetic_atom": 0.4}, {"order": "spins opposed in half of the Mn–Mn pairs at 7.14 Å and all at 7.63 Å", "energy_meV_per_magnetic_atom": 1.2}, {"order": "spins opposed in none of the Mn–Mn pairs at 7.14 Å and all at 7.63 Å", "energy_meV_per_magnetic_atom": 1.7}, {"order": "spins opposed in all of the Mn–Mn pairs at 7.14 Å and none at 7.63 Å", "energy_meV_per_magnetic_atom": 1.9}]}, "ground_state": {"method": "r²SCAN+U+rVV10", "program": "dft", "energy_above_hull_meV_per_atom": 95}, "notes_on_the_results": {"notes": ["By their coarse meshes of k-points, the list's energies can be several meV off.", "The magnetic order is undecided, since the lowest states are too close to rank with confidence. One of them has opposed spins and no net moment, and the values are for another.", "This is the lowest state found from eight collinear starts. The list's distances and energies, per Mn, are from rougher runs with fewer k-points, on the structure relaxed from parallel spins. With the full k-points, and relaxed only where that promised a gain, the best other state lies 0.4 meV per Mn higher. The list leaves out further states, from +2.0 up.", "The electrons with a U may settle in several states, and this is the lowest that a search found in this cell."]}}